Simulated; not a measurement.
{"formula": "ErFeO3", "space_group": "Pnma", "property": "the electronic and static permittivities, Born charges and optical vibrations at Γ", "method": {"name": "the dielectric response, starting from the crystal as relaxed in r²SCAN+D4", "program": "our DFT code", "run_in": "r²SCAN+D4, with HSE06's ε∞", "as_run": ["Our DFT code calculated the vibrations at Γ and the Born charges in r²SCAN+D4, from the forces and the Berry phases with atoms moved, for the relaxed crystal, in its magnetic order. Perturbation theory here doesn't take that functional with spin, so the electronic permittivity is HSE06's, on the same structure. In our tests HSE06's electronic permittivity was 5% below the measured one in MnO, and 7 to 25% below PBEsol+U's in four oxides."], "by_quantity": ["birefringence: HSE06, on the structure from r²SCAN+D4, of the electrons alone, at long wavelengths; in size", "electronic permittivity: HSE06, on the structure from r²SCAN+D4", "refractive index: HSE06, on the structure from r²SCAN+D4, of the electrons alone, at long wavelengths"], "in_general": "Perturbation theory gives the electronic permittivity and, except in most magnets, the Born charges. Where it can't take the ground state's functional, another stands in. Harmonic vibrations give the ions' part. Against measurements, r²SCAN's electronic permittivity was typically 5% off (HSE06's 2%), at worst 31% high or 66% low, and the top frequency 3%. Across 120 crystals, r²SCAN's static permittivity was typically 4% off below 20, and 21% above. Our DFT code gives the electrons' response and force constants. A repeat uses VASP. Our own scripts take slopes where runs give only forces or Berry phases, impose symmetry and sum rules, find the modes, and apply Gonze and Lee's formulas.", "caveats": ["Our PAW files hold the 4f electrons of Er in the core, as those of a trivalent ion, so its 4f moments and levels are left out unless a method treats that shell by name."]}, "notes": ["Our DFT code calculated the vibrations at Γ and the Born charges in r²SCAN+D4, from the forces and the Berry phases with atoms moved, for the relaxed crystal, in its magnetic order. Perturbation theory here doesn't take that functional with spin, so the electronic permittivity is HSE06's, on the same structure. In our tests HSE06's electronic permittivity was 5% below the measured one in MnO, and 7 to 25% below PBEsol+U's in four oxides."], "structure": {"cell": {"a": 5.565, "b": 7.538, "c": 5.201}, "sites": [["Er", "4c", 0.0733, 0.25, 0.4788], ["Fe", "4a", 0, 0, 0], ["O", "4c", 0.457, 0.25, 0.6183], ["O", "8d", 0.1934, 0.5602, 0.6901]], "relaxed_in": "r²SCAN+D4", "starting_structure": "a measured one from the Crystallography Open Database"}, "values": {"electronic_permittivity": "4.96 (in HSE06, on the structure from r²SCAN+D4)", "static_permittivity": 27.6, "refractive_index": "2.226 (in HSE06, on the structure from r²SCAN+D4)", "birefringence": "0.057 (in HSE06, on the structure from r²SCAN+D4)", "lowest_optical_vibration_at_Γ_in_cm⁻¹": "73 (in r²SCAN+D4)", "highest_vibration_at_Γ_without_the_longitudinal_shift_in_cm⁻¹": "635 (in r²SCAN+D4)", "highest_vibration_at_Γ_with_the_longitudinal_shift_in_cm⁻¹": 697}, "notes_on_the_results": {"notes": ["Electronic permittivity ε∞, with the ions held: 5.09 along a, 4.83 along b and 4.95 along c, with a mean of 4.96. Well below the gap and above the vibrations, the mean gives a refractive index of 2.226, and the birefringence is 0.057.", "Born charges in e, as means over directions: Er +3.82, Fe +4.31, O1 −2.72 (principal values −3.37, −2.82 and −1.97), O2 −2.70 (principal values −3.55, −2.40 and −2.17).", "Static permittivity, with the ions free and the cell held: 26.1 along a, 29.6 along b and 27.1 along c, with a mean of 27.6. Of the 22.6 that the ions add to the mean, 3.44 comes from the vibration at 241 cm⁻¹ (kinetic energy 66% Fe and 31% O), 3.41 from that at 152 cm⁻¹ (52% O, 30% Er and 19% Fe) and 3.28 from that at 235 cm⁻¹ (58% O and 37% Fe). The lowest vibration that adds 0.1 or more is at 110 cm⁻¹ (79% Er and 18% Fe), and adds 0.12. The polar vibrations' mean frequency, weighted by what each adds and taken over inverse squares, is 223 cm⁻¹.", "Optical vibrations at Γ, without the longitudinal shift, run from 73 to 635 cm⁻¹, and number 57. The lowest one's kinetic energy is 78% Er and 13% O, and the highest one's 100% O. With the field that a long polar wave brings, the highest frequency in any direction is 697 cm⁻¹, and that vibration's kinetic energy is 81% O and 15% Fe.", "For comparison, the crystal was relaxed again and calculated wholly in PBEsol, with a U of 3.5 eV on Fe, without dispersion forces. Its volume there is 0.4% larger. That gives a mean electronic permittivity of 6.38 and a static one of 26.7, with the lowest vibration at 70 cm⁻¹."]}, "run_times": {"this_calculation": ["Our DFT code, r²SCAN+D4 finite-difference Γ-point phonons with their ground state (20 atoms, 72 k-points, spin-polarised): 8.1 min on 16 vCPUs (AMD EPYC).", "Our DFT code, r²SCAN+D4 single point with Berry-phase polarisation, 18 runs (20 atoms, 144 k-points, spin-polarised): 80 s to 3.3 min each on 16 vCPUs, summing to 41 min.", "Our DFT code, HSE06 single point (20 atoms, 24 k-points, spin-polarised): 2.1 min on 16 vCPUs (Intel Xeon).", "Our DFT code, HSE06 DFPT permittivity and Born charges with their ground state (20 atoms, 24 k-points, spin-polarised): 7.3 min on 32 vCPUs (Intel Xeon).", "Our DFT code, PBEsol+U single point (20 atoms, 54 k-points, spin-polarised): 43 s on 4 vCPUs (Intel Xeon).", "Our DFT code, PBEsol+U single point (20 atoms, 200 k-points, spin-polarised): 13 s on 16 vCPUs (AMD EPYC).", "Our DFT code, PBEsol+U relaxation (20 atoms, 54 k-points, spin-polarised, 6 steps): 67 s on 16 vCPUs (AMD EPYC).", "Our DFT code, PBEsol+U single point with band energies, 2 runs (20 atoms, 200 k-points, spin-polarised): 14 s (bands at 10 k-points) and 49 s (bands at 101 k-points) on 16 vCPUs (AMD EPYC).", "Our DFT code, PBEsol+U DFPT Γ-point phonons, permittivity and Born charges with their ground state (20 atoms, 72 k-points, 288-point k-mesh for the field's response in a reduced basis, spin-polarised): 22 min on 16 vCPUs (Intel Xeon).", "Together these used 24 vCPU-hours."]}}